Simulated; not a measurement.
{"formula": "KSmS2", "space_group": "R-3m", "property": "infrared spectrum", "method": {"name": "r²SCAN+rVV10, from the harmonic vibrations at Γ and the Born charges, with the response to a field in r²SCAN", "program": "our DFT code", "known_error": "In our tests of r²SCAN on 200 measured infrared and Raman lines of 41 crystals, half of the frequencies were within 1.6% and nine in ten within 7%, soft ones worst, but no intensity was compared with a measurement; none of those tests used our PAW files with 4f in the core."}, "notes": ["By symmetry, the optical modes are A1g + Eg, seen in Raman spectra alone; and 2A2u + 2Eu, seen in infrared spectra alone.", "Only a few kinds of bond are examined in naming a mode's motion, so it may also stretch others.", "The lines are at their harmonic, transverse frequencies. Stability away from Γ wasn't calculated. Intensities are areas, averaged over directions and for a mole of the formula as it's written. A relative one has the largest as 100, and is null where symmetry forbids the line. Brackets give the direction of the field that is absorbed. Only the main shares of the kinetic energy are given.", "The remaining notes are on the crystal's structure and ground state.", "Sm is calculated as trivalent, with its 4f electrons held in the core, so their moment and levels are left out. Its PAW file is pslibrary's, regenerated with an added f projector that was set by agreement with VASP.", "Sm's empty 4f level may really lie below the conduction band, and narrow the gap.", "The gap in r²SCAN+rVV10 is usually too narrow, unless a real 4f level lies inside it."], "structure": {"cell": {"a": 4.11, "c": 21.831}, "sites": [["K", "3a", 0, 0, 0], ["Sm", "3b", 0, 0, 0.5], ["S", "6c", 0, 0, 0.2362]], "relaxed_in": "r²SCAN+rVV10", "starting_structure": "a measured one from the Crystallography Open Database"}, "values": {"infrared_active_lines": 4, "strongest_line_cm-1": 179, "its_intensity_km_per_mol": 1176, "total_intensity_km_per_mol": 1488, "highest_polar_longitudinal_frequency_cm-1": 298, "lines": [{"frequency_cm-1": 103, "symmetry": "Eu (⊥ c)", "relative_intensity": 1, "raman_active": false, "kinetic_energy": "K 75%, Sm 24%"}, {"frequency_cm-1": 167, "symmetry": "A2u (∥ c)", "relative_intensity": 8, "raman_active": false, "kinetic_energy": "K 84%"}, {"frequency_cm-1": 179, "symmetry": "Eu (⊥ c)", "relative_intensity": 100, "raman_active": false, "kinetic_energy": "S 74%, Sm 16%", "motion": "stretches Sm–S"}, {"frequency_cm-1": 215, "symmetry": "Eg", "relative_intensity": null, "raman_active": true, "kinetic_energy": "S 100%", "motion": "stretches Sm–S"}, {"frequency_cm-1": 236, "symmetry": "A2u (∥ c)", "relative_intensity": 17, "raman_active": false, "kinetic_energy": "S 69%, Sm 31%", "motion": "stretches Sm–S"}, {"frequency_cm-1": 270, "symmetry": "A1g", "relative_intensity": null, "raman_active": true, "kinetic_energy": "S 100%"}]}, "ground_state": {"method": "r²SCAN+rVV10", "program": "our DFT code", "energy_above_hull_meV_per_atom": 0, "magnetic_order_without_4f_moments": "none"}, "notes_on_the_results": {"notes": ["The Born charges, as means over directions and each element's atoms, are 1.22 for K, 3.60 for Sm and −2.41 for S. A line's dipole needn't follow from the mean Born charges, since their principal values run from 1.01 to 1.66 for K, from 1.99 to 4.40 for Sm and from −2.71 to −1.82 for S."]}, "run_times": {"this_property": ["Our DFT code, r²SCAN+rVV10 finite-difference Γ-point phonons with their ground state (4 atoms, 108 k-points): 2.0 min on 4 vCPUs (AMD EPYC).", "Our DFT code, r²SCAN DFPT permittivity and Born charges with their ground state (4 atoms, 108 k-points, 256-point k-mesh for the field's response in a reduced basis, 400-point k-mesh for the sum of the electric susceptibility): 99 s on 4 vCPUs (AMD EPYC).", "Together these used 15 vCPU-minutes."]}}